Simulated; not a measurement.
{"formula": "CaMnCoC2", "space_group": "I-4m2", "property": "relaxed structure and formation energy", "method": {"name": "r²SCAN", "program": "dft", "known_error": "On magnetic metals in our tests, it missed measured formation enthalpies by 0.08 eV per atom and volumes by 2% on average. Its competing phases and elements may have used one too. Put on one zero, their energies agreed within 0.13 meV per atom in nine of ten, but about one magnetic run in fifty ended in another state."}, "notes": ["A learned potential took the relaxation's first steps, and DFT finished it. No distortion of lower symmetry was looked for, except any that an order of spins or orbitals brings, so the crystal may be unstable against one.", "The hull is built from a list of measured and predicted phases of these elements, in the same method. Most of those were relaxed by a learned potential and then loosely by DFT, which in a few left the potential's cell as it was.", "In our tests the cohesive energies of 22 transition metals missed by 0.4 eV per atom on average, and a compound carries its elements' errors in proportion.", "The states at the Fermi level are averaged over about 0.1 eV.", "Our list of phases has no other structure of this formula, so none was compared.", "r²SCAN puts the magnetic metals Cr, Fe and Co too low in energy beside many of their compounds, so one that has been made can seem unstable, most of all where that element is among its competing phases. In our tests, the formation energies of CoSb, Co₂P, Zr₂Co, HfCo₂, FeGe, FeSi and Cr₃Si lay about 0.1 to 0.2 eV per atom above measured ones, but those of Pt's alloys with Cr or Fe (CrPt₃, FePt, FePt₃ and Fe₃Pt) lay about as far below.", "r²SCAN can give a metal moments that are too large, or that the real one lacks, and can choose the wrong order."], "caution": "Some of these results are doubtful; see the notes after them.", "structure": {"cell": {"a": 3.447, "c": 10.068}, "sites": [["Ca", "2a", 0, 0, 0], ["Mn", "2c", 0, 0.5, 0.25], ["Co", "2d", 0, 0.5, 0.75], ["C", "4e", 0, 0, 0.3374]], "relaxed_in": "r²SCAN", "before_relaxation": {"source": "a calculated one from the Alexandria database", "space_group": "I-4m2", "cell": {"a": 3.503, "c": 9.855}, "sites": [["Ca", "2a", 0, 0, 0], ["Mn", "2c", 0, 0.5, 0.25], ["Co", "2d", 0, 0.5, 0.75], ["C", "4e", 0, 0, 0.3296]]}}, "values": {"formation_energy_eV_per_atom": -0.055, "energy_above_hull_meV_per_atom": 160, "cohesive_energy_eV_per_atom": 5.11, "band_gap_eV": 0.0, "states_at_fermi_level_per_eV_per_atom": 0.51, "unenhanced_sommerfeld_coefficient_mJ_per_K2_per_mol_of_atoms": 1.21, "density_g_per_cm3": 4.94, "volume_Å3_per_atom": 11.96, "magnetic_order": "antiferromagnetic", "kind_of_order_is_decided_in_this_method": false, "net_moment_μB_per_formula_unit": 0.0, "dimensions_of_bonding": 3, "is_polar": false, "nearest_neighbours_Å": {"Co–C": 1.94, "Mn–C": 1.94, "Ca–C": 2.94}, "neighbours": {"Ca": "8 C at 2.94 Å, 4 Mn at 3.05 Å and 4 Co at 3.05 Å [CaC₈ cube; 2 more C at 3.40 Å]", "Mn": "4 C at 1.94 Å, 4 Co at 2.44 Å and 4 Ca at 3.05 Å [MnC₄ tetrahedron, angles 102 to 126°]", "Co": "4 C at 1.94 Å, 4 Mn at 2.44 Å and 4 Ca at 3.05 Å [CoC₄ tetrahedron, angles 102 to 126°]", "C": "2 Mn at 1.94 Å, 2 Co at 1.94 Å and 4 Ca at 2.94 Å"}, "shortest_distances_of_other_pairs_Å": {"Ca–Ca": 3.45, "Mn–Mn": 3.45, "Co–Co": 3.45}, "lowest_mixture_of_other_formulas": [{"formula": "Ca2C3", "space_group": "C2/m", "share_of_atoms": 0.5, "formation_energy_eV_per_atom": -0.28, "structure_is_from": "our own calculations"}, {"formula": "MnCo2", "space_group": "Cmmm", "share_of_atoms": 0.2, "formation_energy_eV_per_atom": -0.151, "structure_is_from": "our own calculations"}, {"formula": "Mn2Co", "space_group": "I4/mmm", "share_of_atoms": 0.2, "formation_energy_eV_per_atom": -0.227, "structure_is_from": "our own calculations"}, {"formula": "C", "share_of_atoms": 0.1}], "energy_above_that_mixture_meV_per_atom": 160}, "notes_on_the_results": {"notes": ["Through its 8 C, Ca shares faces with 4 Ca, edges with 4 Ca, 4 Mn and 4 Co, and corners with 8 Mn and 8 Co. Through its 4 C, Mn shares edges with 4 Ca and 4 Co, and corners with 8 Ca and 4 Mn (Mn–C–Mn 126°). Through its 4 C, Co shares edges with 4 Ca and 4 Mn, and corners with 8 Ca and 4 Co (Co–C–Co 126°).", "The formation energy is relative to fcc Ca, antiferromagnetic δ-Mn (lower in r²SCAN than its usual form), ferromagnetic fcc Co (lower in r²SCAN than its usual form) and graphite.", "The magnetic order is undecided, since the lowest states are too close to rank with confidence."]}, "run_times": {"relaxation_and_ground_state": ["The learned potential PET-OMat, first guess at the structure, which DFT may not use (5 atoms): 10 s on 4 vCPUs (AMD EPYC).", "r²SCAN single point, 14 runs: from 7 s (5 atoms, 147 k-points, spin-polarised) to 32 s (5 atoms, 1,600 k-points, spin-polarised) on 4 vCPUs (AMD EPYC), summing to 4.7 min.", "r²SCAN single point, 6 runs (spin-polarised): from 14 s to 25 s (both of those: 10 atoms, 400 k-points, light settings) on 16 vCPUs (AMD EPYC), summing to 2.0 min.", "r²SCAN relaxation, 10 runs (spin-polarised): from 11 s (5 atoms, 800 k-points, 5 steps) to 42 s (10 atoms, 320 k-points, 8 steps) on 16 vCPUs (AMD EPYC), summing to 3.9 min.", "r²SCAN relaxation (5 atoms, 800 k-points, 6 steps): 17 s on 4 vCPUs (AMD EPYC).", "r²SCAN single point, 6 runs (spin-polarised, light settings): from 32 s to 2.5 min (both of those: 5 atoms, 784 k-points) on 4 vCPUs (AMD EPYC), summing to 7.9 min.", "r²SCAN single point with band energies (10 atoms, 726 k-points, bands at 196 k-points, spin-polarised): 20 s on 16 vCPUs (AMD EPYC).", "Together these used 2.5 vCPU-hours."]}}